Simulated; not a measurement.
{"formula": "Cs3K2NpF9", "space_group": "P-3m1", "property": "Bader charges", "method": {"name": "r²SCAN+U (U = 1 eV on Np), with Bader's analysis of the density", "program": "our DFT code", "known_error": "In our tests on over 100 crystals, our DFT code's and VASP's mean charges of an element differed by 0.01 e in the median, and by about 0.3 e at most, in perchlorates, where our DFT code's match a calculation with all the electrons."}, "notes": ["Sites are numbered by element in the order of the structure's list, and are given only where an element's atoms differ by 0.05 e or more.", "A Bader charge is not an oxidation state: in a salt it's usually smaller, and in an alloy it also counts how the atoms share the space.", "Our own script averages the atoms' charges, and gives any maximum of the density on a bond between two like atoms of a non-metal or metalloid to those atoms.", "The values leave out spin–orbit coupling.", "The remaining notes are on the crystal's structure and ground state.", "The ground state's moments on neptunium are the spins alone, without the orbital moments that spin–orbit coupling brings. The real moments on neptunium, and their order, may be quite different, or they may vanish.", "With spin–orbit coupling a gap in r²SCAN+U is usually too narrow, so it needn't be nearer the real one than the gap without.", "r²SCAN+U can choose the wrong magnetic order, or give one to a crystal that really has none."], "caution": "The crystal's structure or ground state is in some doubt; see the notes after the results.", "values": {"mean_charges_e": {"Cs": 0.91, "K": 0.88, "Np": 2.76, "F": -0.81}, "charges_of_unlike_sites_e": {"F1": -0.87, "F2": -0.77}, "mean_basin_volumes_Å3": {"Cs": 38.4, "K": 18.4, "Np": 16.7, "F": 18.5}}, "structure": {"cell": {"a": 6.808, "c": 8.616}, "sites": [["Cs", "1a", 0, 0, 0], ["Cs", "2d", "1/3", "2/3", 0.2434], ["K", "2d", "1/3", "2/3", 0.8172], ["Np", "1b", 0, 0, 0.5], ["F", "3e", 0.5, 0, 0], ["F", "6i", 0.1471, 0.8529, 0.6509]], "relaxed_in": "r²SCAN+U (U = 1 eV on Np)", "starting_structure": "a calculated one from the Alexandria database"}, "ground_state": {"method": "r²SCAN+U", "program": "our DFT code", "energy_above_hull_meV_per_atom": 35, "magnetic_order": "ferromagnetic", "kind_of_order_is_decided_in_this_method": false}, "notes_on_the_results": {"notes": ["The basins leave out 3% of the cell, where the density is under 0.001 electrons per bohr³.", "The remaining notes are on the crystal's structure and ground state.", "The magnetic order is undecided, since the lowest states are too close to rank with confidence."]}, "run_times": {"this_property": ["Our DFT code, r²SCAN+U single point with Bader charges (15 atoms, 144 k-points, spin-polarised): 24 s on 16 vCPUs (Intel Xeon)."]}}